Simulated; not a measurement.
{"series": "Loss of OH from Mo(OH)ₙF₅₋ₙ as a radical, in the gas", "what_changes": "the number of OH ligands, n", "about": "These values are gathered from the members' own records, and the series may have further members that aren't given here. A pair of members is compared in the methods that have both. The methods disagree on it if two put it in opposite orders, each by more than any stated margin, and it's otherwise too close to tell if one is within that margin. Signs are counted likewise. A percentage is null where the mean size is within the margin. Agreement between methods doesn't show that they're right.", "quantities": [{"quantity": "the reaction's enthalpy at 298 K, in kJ/mol", "methods_and_checks": ["Single points, in Gaussian bases, on PBE0-D3(BJ) structures, with shared vibrational and spin–orbit terms. CCSD(T) is in a triple-zeta basis, with MP2's correction to quadruple zeta. A member may never have been made. The check that follows covers only the members that are marked as within it. On 30 measured transition metals' bond enthalpies (nearly all to F, Cl or methyl, and none of them to Zr or Hf), ωB97M-V is off by a mean of 18 kJ/mol (4.8%), and passes the marks that were set beforehand."], "members": [{"member": "MoF4(OH)", "ωB97M-V": 323.9, "PBE0-D3(BJ)": 323.6, "r²SCAN-D4": 354.7, "ωB97M(2)": 339.7, "CCSD(T)": 331.1}, {"member": "MoF3(OH)2", "ωB97M-V": 331.8, "PBE0-D3(BJ)": 331.6, "r²SCAN-D4": 360.0, "ωB97M(2)": 348.1, "CCSD(T)": 339.6}, {"member": "MoF2(OH)3", "ωB97M-V": 329.9, "PBE0-D3(BJ)": 331.2, "r²SCAN-D4": 358.8, "ωB97M(2)": 348.6, "CCSD(T)": 340.9}, {"member": "MoF(OH)4", "ωB97M-V": 330.4, "PBE0-D3(BJ)": 330.8, "r²SCAN-D4": 357.7, "ωB97M(2)": 348.8, "CCSD(T)": 341.1}, {"member": "Mo(OH)5", "ωB97M-V": 344.1, "PBE0-D3(BJ)": 346.2, "r²SCAN-D4": 372.9, "ωB97M(2)": 362.7, "CCSD(T)": 355.9}], "agreement": {"margin": 4.0, "all methods": {"on_each_member's_sign": {"agree": 5, "disagree": 0}, "on_each_pair's_order": {"agree": 6, "disagree": 0, "too_close_to_tell": 4}}, "PBE0-D3(BJ) against ωB97M-V": {"on_each_member's_sign": {"agree": 5, "disagree": 0}, "on_each_pair's_order": {"agree": 7, "disagree": 0, "too_close_to_tell": 3}, "mean_difference": 0.66, "mean_absolute_difference_as_percent_of_the_mean_size": 0.3, "mean_absolute_difference_in_changes_between_members_as_percent_of_their_mean_size": 14.9}, "r²SCAN-D4 against ωB97M-V": {"on_each_member's_sign": {"agree": 5, "disagree": 0}, "on_each_pair's_order": {"agree": 6, "disagree": 0, "too_close_to_tell": 4}, "mean_difference": 28.8, "mean_absolute_difference_as_percent_of_the_mean_size": 8.7, "mean_absolute_difference_in_changes_between_members_as_percent_of_their_mean_size": 18.2}, "ωB97M(2) against ωB97M-V": {"on_each_member's_sign": {"agree": 5, "disagree": 0}, "on_each_pair's_order": {"agree": 7, "disagree": 0, "too_close_to_tell": 3}, "mean_difference": 17.6, "mean_absolute_difference_as_percent_of_the_mean_size": 5.3, "mean_absolute_difference_in_changes_between_members_as_percent_of_their_mean_size": 19.1}, "CCSD(T) against ωB97M-V": {"on_each_member's_sign": {"agree": 5, "disagree": 0}, "on_each_pair's_order": {"agree": 7, "disagree": 0, "too_close_to_tell": 3}, "mean_difference": 9.7, "mean_absolute_difference_as_percent_of_the_mean_size": 2.9, "mean_absolute_difference_in_changes_between_members_as_percent_of_their_mean_size": 29.3}}}, {"quantity": "the length of the bond that breaks, in Å", "methods_and_checks": ["Relaxed in PBE0-D3(BJ), in the DFT code. On 33 measured gas-phase bond lengths, PBE0-D3(BJ) is off by a mean of 0.009 Å (0.5%), and passes the marks that were set beforehand."], "members": [{"member": "MoF4(OH)", "PBE0-D3(BJ)": 1.835}, {"member": "MoF3(OH)2", "PBE0-D3(BJ)": 1.848}, {"member": "MoF2(OH)3", "PBE0-D3(BJ)": 1.872}, {"member": "MoF(OH)4", "PBE0-D3(BJ)": 1.875}, {"member": "Mo(OH)5", "PBE0-D3(BJ)": 1.904}]}]}